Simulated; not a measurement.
{"title": "A matched pair for the selective deposition of Ru: RuO₄, with iPrOH as the inhibitor, on TiN(100) and on Si₃N₄", "precursor": "RuO₄ [ruthenium tetroxide]", "inhibitor": "iPrOH [isopropanol]", "co-reactant": "H₂ [hydrogen]", "series": ["Selective deposition: RuO₄ [ruthenium tetroxide], after each inhibitor, on two surfaces. The first is bare TiN(100), and the second is amorphous Si₃N₄ with 4.3 NH₂ and 4.3 NH per nm²"], "method": "Plane-wave PAW DFT, on periodic slabs. Learned potentials quenched any glass and proposed the poses and paths, and r²SCAN+rVV10 refined the lowest, so it gives the structures, bond lengths and charges. The other functionals' energies are single points on those structures, with hybrids only where the slab has a gap. A lower pose or path may exist, and only a few sorts of first reaction were searched. On a layer those were up to three sorts at what is left of the surface, and one attack on the inhibitor.", "known_errors": "Such calculations failed our test of whether they predict a measured selectivity. A kinetic rule, which we fixed beforehand, turned their energies into a call of growth on one surface, on the other, or with no selectivity. It was right for 22 of 50 published cases (44%), where always saying “no selectivity” is right for 25. Of the 25 selective cases it got 6 and had 3 backwards, and it called 9 of the other 25 selective. Where all the functionals agreed it was right for 19 of 38. On 24 further cases it got 11, as does that same guess. This tests the slabs, the energies and that rule together, and says nothing of any one energy's accuracy. The simpler comparisons of rates that are given here weren't tested themselves, and neither they nor the methods' agreement should be read as a forecast of whether or where a film grows. Each surface is one small, ideal patch, which is taken to stay as it is. A rate is that of the most reactive site that was found, however scarce, so a face with few such sites can seem as reactive as one with many. Steps, grain boundaries, dirt, later reactions, the precursor's decomposition in the gas and the growth of nuclei are left out, so a ratio of first steps' rates isn't a film's selectivity. This method's transition states missed our check against measurements: r²SCAN+rVV10 put 18 of 19, mostly of small molecules on silicon and metals, lower against the gas than experiments do, and was off by 0.38 eV on average (76% of their mean size, or 3.7 decades in a rate at 250 °C), and rev-vdW-DF2 by 0.30 eV (59%). A second check judged r²SCAN+rVV10's mean errors by pass marks that we fixed beforehand. Its measurements are mostly of small molecules, and its desorptions mostly of weakly bound ones, near 200 K. The 55 free-energy barriers to desorption from metals were 22% off, mostly too high, which passes, but is no better than guessing one value for all (rev-vdW-DF2 was 30% off, mostly too low, and misses). Without Au and Ag r²SCAN+rVV10's error is 32%, which would miss. The 31 on bare oxides and graphite were 18% off, which passes (rev-vdW-DF2 was 29% off, and misses). The 20 prefactors of desorption were 1.5 decades off, mostly too high, which only just passes, but is no better than guessing one value for all. The 16 free-energy barriers to a first reaction on metals were 26% off, mostly too low, which misses (rev-vdW-DF2 was 26% off, mostly too low, and misses). The 14 free-energy barriers to a layer's decomposition on metals were 51% off, mostly too high, which misses, and is no better than guessing one value for all (rev-vdW-DF2 was 50% off, and misses). The worst was four times too high, in a perfect layer that left its fragments no free site, and 3 more layers gave no value. The 10 chances that a precursor reacts at a collision were 4.2 decades off, too high in 8, which misses, and is no better than guessing one value for all (rev-vdW-DF2 was 4.0 decades off, too high in 8, and misses). About half of those references are our estimates from the dose that saturates a face, whereas the calculation is for its best site. The 12 chances that H₂ or CH₄ reacts at a collision with a metal were 1.6 decades off, too high in 12, which passes (rev-vdW-DF2 was 1.0 decades off, too high in 10, and passes). The 43 full layers' densities were 27% off, which misses. On metals the outcome was right for 42 of 43 molecules that react on heating, and 18 of 27 that leave whole, which misses. Another 5 of its slowest cases hadn't ended. No rate was checked for a precursor of Mo, Ru or Hf, on a native oxide, or for any precursor on a layer. The Si₃N₄ slab isn't in its lowest form. The values here count from the slab as it was prepared, unless they say otherwise.", "definitions": "Energies are electronic ones, in eV, with no zero-point term. A binding energy, a top and a reaction energy count from the surface and the molecule apart, and are negative where they lie lower. A reaction's top is its highest saddle, or what stands in for one, and its products may lie higher still. Its barrier is that top above the whole molecule's bound state, as it's given. No barrier was searched between that state and the gas or a path's start, so the desorption barrier is taken as the binding's size. A reaction's values are those of the site where its path was followed, and its product may lie lower at another. A table of the fastest reaction's rates takes each method's own fastest at each temperature. But on a layer each reaction's way in from the gas was followed too, and gives the top where it's the harder step. A layer's loss counts from the intact layer, with any co-reactant apart. It's that of one of the better-held molecules, so a weaker one may go sooner, and the last ones later. A method that has no value for it is given r²SCAN+rVV10's in the fates. Those and the uptakes are a freshly dosed layer's, before any co-reactant. A star marks what is bound to the surface, and ·H a molecule or ligand that has taken up a hydrogen.", "rates": {"about": "Rates are by transition-state theory, from each named method's energies on r²SCAN+rVV10's structures, with a value for each temperature. The spread is the range of the methods' logarithms. rev-vdW-DF2 and optB88-vdW are close kin, so their agreement shows little. Gases are ideal, with their translation, rigid rotation, symmetry number and spin. Calculated vibrations are r²SCAN+rVV10's harmonic ones, of the whole molecule and of the surface's light atoms that it engages. A small imaginary one counts as real, and any under 50 cm⁻¹ is raised to that. Vibrations from the clean face are r²SCAN+rVV10's harmonic ones for the same sort of state without the inhibitor, so they leave out any entropy that crowding takes. Estimated vibrations come from a rule of ours, which turns a gas's rigid motions into soft vibrations and is fitted to calculated ones, so their prefactors are only typical ones. On 919 calculated states, most of them outside that fit, it misses the free energy's thermal part by 12% on average (about 13-fold in a rate at 280 °C), and by far more with bulky ligands, so it's shifted to match a like calculated state where there is one. Every site is taken to cover 0.2 nm², to match the calculated one, to ignore its neighbours and to trap each molecule that strikes it while it's empty. Desorption follows from that by detailed balance. “At once” marks a constant over kT/h, about 10¹³ s⁻¹, where this theory fails and no spread is given. A reaction's rate is how fast an unreacted site is converted for good, if that were its only reaction. A product can fall back until its by-product leaves, or until a further step uses it up, which is assumed to take a second. Only the time that a site spends unreacted is counted, so a rate can exceed that step's. A layer's group that leaves as a molecule counts as lost only once it's in the gas. An H atom that splits off an arriving molecule on a metal is assumed not to return. The rate includes the wait for a molecule, so it can't exceed the collisions, and methods that all reach that limit may still differ on the barrier. Tunnelling, other conformers and a weakly bound molecule's free gliding are left out, so the spread isn't the whole error. These are single steps on an ideal face, and not rates of growth.", "celsius": [150, 250, 350], "pressures_Pa": {"precursor": 10, "inhibitor": 100, "co-reactant": 100}}, "surfaces": {"TiN(100)": {"is": "bare TiN(100)", "work_function_eV": {"r²SCAN+rVV10": 2.79}}, "Si₃N₄": {"is": "amorphous Si₃N₄ with 4.3 NH₂ and 4.3 NH per nm²", "note": "This is one patch of 1.2 nm² of one glass, whose sites differ from each other and from other patches'. Its top has tetrahedra that share an edge, which may be unusually reactive.", "slab's_band_edges_from_the_vacuum_eV": {"r²SCAN+rVV10": {"highest_filled": -4.53, "lowest_empty": -0.76}, "HSE06-D3(BJ)": {"highest_filled": -5.15, "lowest_empty": -0.75}}}}, "precursor_on_the_clean_surfaces": {"TiN(100)": {"cell": "1.16 nm², 104 atoms before the gas, 3×3 k-points and 540 eV", "doubts": ["Some of these results are doubtful; see the notes after them."], "whole_molecule": {"held_by": "4 bonds between its O and the face's Ti and 1 bond between its Ru and the face's N", "shortest_distances_Å": {"its O to the face's Ti": 1.73, "its Ru to the face's N": 1.98}, "its_most_stretched_bond": "Ru–O, by 22%", "bader_charge_of_the_bound_molecule_e": -2.63, "binding_energy_eV": {"r²SCAN+rVV10": -8.75, "rev-vdW-DF2": -7.29, "optB88-vdW": -7.72, "spread": "1.46 eV (17%)"}, "vibrations": "calculated", "desorption": {"log10_rate_constant_per_second": {"r²SCAN+rVV10": [-85.8, -66.1, -52.7], "rev-vdW-DF2": [-68.4, -51.9, -40.8], "optB88-vdW": [-73.5, -56.1, -44.3], "spread": [17.4, 14.2, 11.9]}}}, "fastest_reaction_by_r²SCAN+rVV10_at_250_C": {"equation": "RuO₄ → RuO₂* + O* + O*, in which further bonds part too", "doubts": ["Some of these results are doubtful; see the notes after them."], "sort": "scission of its Ru–O bond", "lengths_at_its_top_Å": {"Ru–O, parting": 2.93}, "bader_charge_of_the_gas's_atoms_at_its_end_e": -3.13, "reaction_energy_eV": {"r²SCAN+rVV10": -7.85, "rev-vdW-DF2": -6.43, "optB88-vdW": -6.95, "spread": "1.42 eV (18%)"}, "vibrations": "calculated", "notes_on_the_results": {"doubts": ["By r²SCAN+rVV10 at 250 °C its product mostly falls back, so its rate rests on the assumed further step, and would be higher if that is quicker.", "One of its bonds parts where no saddle was located, so its saddle is that of another stage.", "Bonds other than its own changed too, and the energies include that."]}}, "notes_on_the_results": {"doubts": ["The bound molecule has a bond far longer than in the gas (Ru–O, by 22%), so it's only loosely called whole."]}}, "Si₃N₄": {"cell": "1.16 nm², 105 atoms before the gas, 1×1 k-points and 540 eV", "doubts": ["Some of these results are doubtful; see the notes after them."], "whole_molecule": {"held_by": "2 bonds between its O and the face's Si and 2 bonds between its Ru and the face's N", "shortest_distances_Å": {"its O to the face's Si": 1.71, "its Ru to the face's N": 2.25}, "its_most_stretched_bond": "Ru–O, by 12%", "bader_charge_of_the_bound_molecule_e": -1.37, "binding_energy_eV": {"r²SCAN+rVV10": -1.02, "rev-vdW-DF2": -0.7, "optB88-vdW": -0.89, "HSE06-D3(BJ)": -0.78, "spread": "0.32 eV (31%)"}, "vibrations": "calculated", "desorption": {"log10_rate_constant_per_second": {"r²SCAN+rVV10": [6.9, 9.0, 10.4], "rev-vdW-DF2": [10.8, 12.2, 13.1], "optB88-vdW": [8.5, 10.3, 11.5], "HSE06-D3(BJ)": [9.8, 11.4, 12.4], "spread": [3.9, 3.2, 2.7]}}}, "fastest_reaction_by_r²SCAN+rVV10_at_250_C": {"equation": "RuO₄ → RuO₄*, with new covalent bonds", "doubts": ["Some of these results are doubtful; see the notes after them."], "sort": "a reaction in which the face's Si–N bond parts", "lengths_at_its_top_Å": {"Si–N, parting": 2.58, "O–N, forming": 2.94, "O–Si, forming": 3.66}, "bader_charge_of_the_gas's_atoms_at_its_end_e": -1.26, "reaction_energy_eV": {"r²SCAN+rVV10": -1.44, "rev-vdW-DF2": -0.91, "optB88-vdW": -1.12, "HSE06-D3(BJ)": -1.99, "spread": "1.08 eV (75%)"}, "vibrations": "calculated and estimated", "notes_on_the_results": {"doubts": ["Its top has no imaginary vibration among the atoms that were moved, so it's very flat, or needs more of the face to move.", "Its reaction energy is that of a lower form of the product, to which no way was calculated."]}}, "other_reactions": [{"equation": "N–H* + RuO₄ → N–RuO₃(OH)*", "doubts": ["Some of these results are doubtful; see the notes after them."], "r²SCAN+rVV10": {"reaction_energy_eV": -0.33}, "notes_on_the_results": {"doubts": ["At 250 °C its product mostly falls back.", "The total spin changes on its way, and that crossing wasn't calculated.", "A path with a saddle 0.94 eV lower was passed over, for its poorer product or its other stages."]}}], "notes_on_the_results": {"doubts": ["In r²SCAN+rVV10 both the bound molecule and the face have gained spin, so an electron has probably moved between them, and the binding includes that.", "D3's coefficients for Ru switch near these structures, by a step of about 0.11 eV for each such atom, so HSE06-D3(BJ)'s values are less sure.", "The program warned of the electronic state or energy of the bound molecule (changed order)."]}}}, "inhibitor_on_the_clean_surfaces": {"TiN(100)": {"cell": "1.16 nm², 104 atoms before the gas, 3×3 k-points and 540 eV", "doubts": ["Some of these results are doubtful; see the notes after them."], "whole_molecule": {"held_by": "1 bond between its O and the face's Ti and 1 hydrogen bond between its H and the face's N", "shortest_distances_Å": {"its O to the face's Ti": 2.26, "its H to the face's N": 2.25}, "bader_charge_of_the_bound_molecule_e": -0.03, "binding_energy_eV": {"r²SCAN+rVV10": -0.95, "rev-vdW-DF2": -0.82, "optB88-vdW": -0.92, "spread": "0.13 eV (14%)"}, "vibrations": "calculated", "desorption": {"log10_prefactor_per_second_at_250_C": 16.8, "log10_rate_constant_per_second": {"r²SCAN+rVV10": [6.8, 8.7, 10.0], "rev-vdW-DF2": [8.3, 9.9, 11.0], "optB88-vdW": [7.1, 8.9, 10.2], "spread": [1.5, 1.2, 1.0]}}}, "fastest_reaction_by_r²SCAN+rVV10_at_250_C": {"equation": "iPrOH → OiPr* + H*, by O–H scission, with the H going to the face's N", "doubts": ["Some of these results are doubtful; see the notes after them."], "sort": "scission of its O–H bond at the face's N", "lengths_at_its_top_Å": {"O–H, parting": 1.27, "H–N, forming": 1.26}, "bader_charge_of_the_gas's_atoms_at_its_end_e": -0.27, "vibrations": "calculated", "log10_prefactor_per_second_at_250_C": 12.8, "notes_on_the_results": {"doubts": ["By r²SCAN+rVV10 at 250 °C its H could return within a second, so its rate holds only if that H is carried off."]}}, "other_reactions": [{"equation": "iPrOH → C₃H₇O* + H*, by C–H scission, with the H going to the face's N", "notes_on_the_results": {"doubts": ["At 250 °C its product mostly falls back."]}}, {"equation": "iPrOH → C₃H₇O* + H*, by C–H scission, on the face's metal atoms", "doubts": ["Some of these results are doubtful; see the notes after them."], "notes_on_the_results": {"doubts": ["Its reaction energy is that of a lower form of the product, to which no way was calculated."]}}], "notes_on_the_results": {"doubts": ["The program warned of the electronic state or energy of the bound molecule (density in vacuum)."]}}, "Si₃N₄": {"cell": "1.16 nm², 105 atoms before the gas, 1×1 k-points and 540 eV", "whole_molecule": {"held_by": "1 hydrogen bond between its H and the face's N and 2 hydrogen bonds between its O and the face's H", "shortest_distances_Å": {"its H to the face's N": 1.92, "its O to the face's H": 1.97}, "bader_charge_of_the_bound_molecule_e": -0.03, "binding_energy_eV": {"r²SCAN+rVV10": -0.91, "rev-vdW-DF2": -0.84, "optB88-vdW": -0.95, "HSE06-D3(BJ)": -0.92, "ωB97M-V": -0.89, "spread": "0.11 eV (12%)"}, "vibrations": "calculated", "desorption": {"log10_prefactor_per_second_at_250_C": 16.9, "log10_rate_constant_per_second": {"r²SCAN+rVV10": [7.3, 9.1, 10.3], "rev-vdW-DF2": [8.0, 9.7, 10.9], "optB88-vdW": [6.8, 8.7, 10.0], "HSE06-D3(BJ)": [7.2, 9.0, 10.3], "ωB97M-V": [7.5, 9.3, 10.5], "spread": [1.2, 1.0, 0.9]}}}, "fastest_reaction_by_r²SCAN+rVV10_at_250_C": {"equation": "iPrOH → OiPr* + H*, by O–H scission, opening one of the face's Si–N bonds", "sort": "scission of its O–H bond", "lengths_at_its_top_Å": {"O–H, parting": 1.78, "N–Si, parting": 1.91, "H–N, forming": 1.03, "O–Si, forming": 2.4}, "bader_charge_of_the_gas's_atoms_at_its_end_e": -0.5, "vibrations": "calculated", "log10_prefactor_per_second_at_250_C": 11.7}, "other_reactions": [{"equation": "NH₂* + iPrOH → OiPr* + NH₃", "r²SCAN+rVV10": {"reaction_energy_with_the_by_product_in_the_gas_eV": -0.72}}]}}, "inhibitor_layers": {"TiN(100)": {"form": "a layer of C₃H₇O from iPrOH, held by O–Ti bonds (iPrOH → C₃H₇O* + ½ H₂)", "doubts": ["Some of these results are doubtful; see the notes after them."], "molecules_in_the_cell": 9, "molecules_per_nm2": 5.0, "bonds_to_the_face": {"O–Ti": {"for_each_molecule": 1.0, "mean_Å": 1.83}}, "share_of_the_face_hidden_from_above": 0.98, "widest_opening_from_above_Å": 0.6, "widest_opening_with_one_missing_Å": 2.5, "energy_of_adding_the_first_eV": {"r²SCAN+rVV10": -1.5, "rev-vdW-DF2": -1.26, "optB88-vdW": -1.45, "spread": "0.24 eV (16%)"}, "loss_by_heat": {"equation": "C₃H₇O* → C₃H₇* + O*", "doubts": ["Some of these results are doubtful; see the notes after them."], "vibrations": "calculated and estimated", "log10_rate_of_crossing_its_top_per_molecule_per_second": {"r²SCAN+rVV10": [-5.8, -2.1, 0.4], "rev-vdW-DF2": [-6.8, -2.9, -0.2], "optB88-vdW": [-1.8, 0.7]}, "notes_on_the_results": {"doubts": ["By r²SCAN+rVV10 at 250 °C its product mostly falls back, so its rate of crossing is an upper limit on its decomposing by this path.", "In C₃H₇O* → C₃H₇* + O* nothing was followed to the gas. Its products lie where the path ended, which may be far above their lowest places. So the molecule may decompose nearly as fast as it crosses that top."]}}, "loss_by_H₂": {"equation": "C₃H₇O* + H₂ → iPrOH + H*", "note": "In r²SCAN+rVV10 its top is crossed far faster than this, and the rate is set by the escape of what leaves.", "reaction_energy_with_the_by_product_adsorbed_eV": {"r²SCAN+rVV10": 0.64, "rev-vdW-DF2": 0.63, "optB88-vdW": 0.68, "spread": "0.05 eV (8%)"}, "reaction_energy_with_the_by_product_in_the_gas_eV": {"r²SCAN+rVV10": 1.73, "rev-vdW-DF2": 1.49, "optB88-vdW": 1.72, "spread": "0.24 eV (14%)"}, "vibrations": "calculated", "log10_rate_per_molecule_per_second": {"r²SCAN+rVV10": [-12.1, -8.1], "rev-vdW-DF2": [-9.3, -5.8, -3.5], "optB88-vdW": [-12.1, -8.0]}, "notes_on_the_results": {"doubts": ["This is of H₂'s binding. No bound state of the whole molecule was found."]}}, "notes_on_the_results": {"doubts": ["The program warned of the cell with 4 molecules (density in vacuum).", "The program warned of the cell with 5 molecules (density in vacuum).", "The program warned of the cell with 6 molecules (density in vacuum).", "The program warned of the cell with 7 molecules (density in vacuum).", "The program warned of the cell with 8 molecules (density in vacuum).", "The program warned of the cell with 9 molecules (density in vacuum).", "The program warned of the layer with a hole (density in vacuum)."]}}, "Si₃N₄": {"form": "a layer of C₃H₇O and H from iPrOH, held by O–Si bonds, in which each molecule has opened one of the face's own bonds (iPrOH → C₃H₇O* + H*)", "doubts": ["Some of these results are doubtful; see the notes after them."], "molecules_in_the_cell": 2, "molecules_per_nm2": 1.7, "height_Å": 3.8, "bonds_to_the_face": {"O–Si": {"for_each_molecule": 1.0, "mean_Å": 1.65}}, "share_of_the_face_hidden_from_above": 0.41, "widest_opening_from_above_Å": 6.1, "widest_opening_with_one_missing_Å": 8.3, "face's_protons_left_in_the_cell": {"N–H": 17}, "energy_of_adding_the_first_eV": {"r²SCAN+rVV10": -1.88, "rev-vdW-DF2": -1.7, "optB88-vdW": -1.87, "HSE06-D3(BJ)": -1.83, "ωB97M-V": -1.88, "spread": "0.18 eV (10%)"}, "notes_on_the_results": {"doubts": ["By r²SCAN+rVV10 this form wouldn't be taken up in 100 s at 100 Pa and then stay for a second, between 100 and 300 °C, so the layer may not form.", "The layer that we call full hides 41% of the face, not counting the face's own groups, and has an opening 6.1 Å wide. One more molecule can be added, and only our criterion on its energy stops the layer there.", "Its first molecule's energy is -1.88 eV in r²SCAN+rVV10, where the separate calculation of its reactions on the clean face gave -1.16, at another site or in another pose or cell."]}}}, "precursor_on_a_full_layer": {"TiN(100)": {"note": "These take the layer as given, though r²SCAN+rVV10 doesn't show it to stay at 350 °C.", "cell": "1.78 nm², with 259 atoms in the slab and its layer, 2×2 k-points and a cutoff of 540 eV", "not_searched": ["No further reaction was searched, since in the learned potential the precursor reacts freely with the face itself."], "whole_molecule": {"held_by": "bonding of its O to the face's Ti, bonding of its Ru to an inhibitor's O and bonding of its Ru to the face's N", "shortest_distances_Å": {"its O to the face's Ti": 1.73}, "height_of_its_Ru_above_the_undisturbed_layer's_highest_heavy_atom_Å": -2.2, "bader_charge_of_the_bound_molecule_e": -1.88, "binding_energy_eV": {"r²SCAN+rVV10": -5.04, "rev-vdW-DF2": -3.79, "optB88-vdW": -4.13, "spread": "1.25 eV (25%)"}, "vibrations": "estimated", "desorption": {"log10_prefactor_per_second_at_250_C": 17.8, "log10_rate_constant_per_second": {"r²SCAN+rVV10": [-42.0, -30.5, -22.8], "rev-vdW-DF2": [-27.0, -18.4, -12.6], "optB88-vdW": [-31.2, -21.8, -15.4], "spread": [15.0, 12.1, 10.2]}}}}, "Si₃N₄": "It wasn't calculated, since this layer isn't shown to stay at any of these temperatures, by any of the methods."}, "precursor_on_a_layer_with_one_molecule_missing": {"TiN(100)": {"note": "These take the layer as given, though r²SCAN+rVV10 doesn't show it to stay at 350 °C.", "cell": "1.78 nm², with 248 atoms in the slab and its layer, 2×2 k-points and a cutoff of 540 eV", "not_searched": ["No further reaction was searched, since in the learned potential the precursor reacts freely with the face itself."], "whole_molecule": "No adsorbed state in which it stays whole is given.", "fastest_reaction_by_r²SCAN+rVV10_at_250_C": {"equation": "RuO₄ → RuO₃* + O*", "doubts": ["Some of these results are doubtful; see the notes after them."], "sort": "scission of its Ru–O bond", "reaction_energy_eV": {"r²SCAN+rVV10": -8.4, "rev-vdW-DF2": -6.89, "optB88-vdW": -7.35, "spread": "1.51 eV (18%)"}, "vibrations": "from the clean face", "notes_on_the_results": {"doubts": ["A constrained structure stands in for its transition state, so its rate is rough.", "No top was located before its product, and none is given. A constrained structure beyond that product stands in for one in its rates, which would be about the same without it.", "Other bonds changed too, or an inhibitor was pushed up, and the energies include that."]}}, "other_reactions": [{"equation": "RuO₄ → its products* (Ru–O parted)", "doubts": ["Some of these results are doubtful; see the notes after them."], "r²SCAN+rVV10": {"reaction_energy_eV": -8.43}, "notes_on_the_results": {"doubts": ["No barrier was found.", "That nothing hinders its way from the gas is the learned potential's finding alone."]}}], "notes_on_the_results": {"doubts": ["No sound bound state of the whole precursor was found, but a pose reacted as DFT relaxed it."]}}, "Si₃N₄": "It wasn't calculated, since this layer isn't shown to stay at any of these temperatures, by any of the methods."}, "comparison": {"about": "These are calculated steps on ideal slabs, and no forecast of whether or where a film grows, even where the methods agree. A rule that we built on such steps called 22 of 50 published cases of selective deposition rightly (44%), where always saying “no selectivity” gets 25. What follows comes from the same states as the rates above. The precursor's uptake is how often an empty site gains it for at least a second. Where the bound molecule stays that long, every collision is assumed to count, less any that a calculated saddle before that state turns back. Otherwise it's the collisions times the chance of its likeliest reaction that leaves its central atom there. It has a range where a product can fall back or carry that atom off, or where the whole molecule, if it ignored its neighbours, would fill most sites but leaves within a second, as the further step that uses that state up takes a second or no time. Where r²SCAN+rVV10 has a by-product leave within that second, its calculated exit is the further step, and gives no range. By our own criterion the inhibitor stays where a lone molecule takes the layer's form within 100 s at 100 Pa, and then can't return to the gas within a second. A form that loses an H to a metal, or an acidic one to a bare metallic nitride's N or a metal's adsorbed O (whose hop to the metal is assumed), stays instead unless it's over 0.2 eV uphill in free energy, with that H adsorbed or gone as H₂ at 0.1 Pa, and always where we lack the H's energy. The layer is then taken to be complete, unless heat removes one of its molecules, or takes one over the top of a scission on a metal (other than a β hydrogen's), within a second, which may only thin it, and the precursor then has no rate. Nor has it where a form that wouldn't last crosses such a top, or loses one of two fragments other than H, sooner than it returns to the gas. Otherwise, where no form stays the surface is taken to be clean, though a few molecules may still break there, and where only another form does, whose layer wasn't calculated, the precursor has no rate. A layer is full by our own cut-off on what a further molecule gains, and a missing molecule's site is as it was before the inhibitor came. Further bonds, cross-links and reactions of a molecule's leftover ligands are left out, and only a few sorts of loss were searched. A form that has given off a by-product is assumed not to return, though on a hydroxylated oxide it might, by taking a neighbouring OH's proton.", "the_inhibitor's_fate": {"TiN(100)": {"r²SCAN+rVV10": ["stays", "stays", "may decompose"], "rev-vdW-DF2": ["stays", "stays", "stays"], "optB88-vdW": ["stays", "stays", "may decompose"]}, "Si₃N₄": {"r²SCAN+rVV10": ["doesn't stay by the paths that were found", "doesn't stay by the paths that were found", "doesn't stay by the paths that were found"], "rev-vdW-DF2": ["doesn't stay by the paths that were found", "doesn't stay by the paths that were found", "doesn't stay by the paths that were found"], "optB88-vdW": ["doesn't stay by the paths that were found", "doesn't stay by the paths that were found", "doesn't stay by the paths that were found"], "HSE06-D3(BJ)": ["doesn't stay by the paths that were found", "doesn't stay by the paths that were found", "doesn't stay by the paths that were found"], "ωB97M-V": ["doesn't stay by the paths that were found", "doesn't stay by the paths that were found", "doesn't stay by the paths that were found"]}}, "log10_of_the_precursor's_uptake_on_TiN(100)_over_that_on_Si₃N₄": {"without the inhibitor": {"r²SCAN+rVV10": ["7.5 to 10.4", "6.9 to 9.2", "6.4 to 8.4"], "rev-vdW-DF2": [9.5, 9.0, "7.8 to 10.1"], "optB88-vdW": [7.9, 7.3, "6.7 to 8.4"], "spread": [2.5, 2.1, 1.7]}}, "at_250_C": {"without the inhibitor": "By r²SCAN+rVV10, on TiN(100) the precursor binds by 8.8 eV and stays, and is assumed to be taken up at every collision, which is an upper limit, as any barrier on its way in is left out. On TiN(100) its bound state already has a bond far longer than in the gas, and so is partly reacted. On Si₃N₄ the precursor is taken up by reacting (RuO₄ → RuO₄*, with new covalent bonds), at about 10^-5 s⁻¹, or at about 10^-3 s⁻¹ if the product of another path (N–H* + RuO₄ → N–RuO₃(OH)*), which can fall back, is used up at once. Its calculated uptake is at least tenfold faster on TiN(100) by all 3 methods."}}, "run_times": {"about": "Measured hours of all the calculations that this pair draws on, most of which other records share. A card is a GPU.", "programs": ["dft", "dft", "PET-MAD-S 1.6.0", "dft-python", "simple-dftd3 1.7"], "r²SCAN+rVV10": {"core_hours": 2540.34}, "rev-vdW-DF2": {"core_hours": 183.4}, "optB88-vdW": {"core_hours": 216.99}, "HSE06-D3(BJ)": {"core_hours": 4.88, "card_hours": 0.12}, "ωB97M-V": {"core_hours": 10.96, "card_hours": 0.08}, "searches, and other runs": {"core_hours": 810.68, "card_hours": 0.2}}}